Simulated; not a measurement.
{"formula": "Bi", "space_group": "R-3m", "property": "the elastic constants, and the bulk, shear and Young's moduli, in a hybrid", "method": {"name": "small strains in a hybrid, starting from the crystal as relaxed in B3LYP", "program": "dft", "run_in": "B3LYP", "as_run": ["The DFT code strained the relaxed crystal in B3LYP. Its stresses are corrected for a coarse k-mesh by runs of r²SCAN. r²SCAN has next to no gap there, so that correction is rough. With unscreened exchange a metal's shear constants may be further off."], "by_quantity": ["bulk modulus: B3LYP, Hill's mean"], "in_general": "The crystal is strained slightly along each independent direction, in the hybrid that relaxed it and its own magnetic order. Each cell's atoms are relaxed on a coarse k-mesh, and r²SCAN's change of stress on a fine one corrects for that, except in a magnetic or correlated insulator, or where a strain nearly closes r²SCAN's gap. The moduli are Hill's means at 0 K. The DFT code relaxes the crystal and each strained cell's atoms, and gives the stresses. Our own scripts combine them and fit the constants."}, "caution": "Some of these results are doubtful; see the notes after them.", "values": {"bulk_modulus_in_GPa": 14, "shear_modulus_in_GPa": 8, "Young's_modulus_in_GPa": 19}, "structure": {"cell": {"a": 4.534, "c": 14.143}, "sites": [["Bi", "6c", 0, 0, 0.2239]], "relaxed_in": "B3LYP", "starting_structure": "a measured one from the Crystallography Open Database"}, "notes_on_the_results": {"notes": ["The DFT code strained the relaxed crystal in B3LYP. Its stresses are corrected for a coarse k-mesh by runs of r²SCAN. r²SCAN has next to no gap there, so that correction is rough. With unscreened exchange a metal's shear constants may be further off.", "Elastic constants in GPa (atoms relaxed under strains of about 2%, x along a and y in the plane of a and b): C₁₁ = 55.7, C₁₂ = 16.6, C₁₃ = 10.4, C₃₃ = 7.0, C₄₄ = 3.8, C₁₄ = −3.0.", "A polycrystal, by Hill's mean: bulk modulus 13.9 GPa, shear modulus 7.5 GPa, Young's modulus 19.2 GPa, Poisson's ratio 0.27. The crystal is so anisotropic that the mean is only a rough guide, since Reuss's and Voigt's bounds put the bulk modulus between 6.4 and 21.5 GPa and the shear modulus between 4.3 and 10.8 GPa.", "With 1,024 k-points on the coarse mesh in place of 675, the bulk and shear moduli are 13.9 and 7.4 GPa, and single strains' stiffnesses move by up to 3%."], "on_the_method": {"caveats": ["With 1,024 k-points on the coarse mesh in place of 675, the bulk and shear moduli are 13.9 and 7.4 GPa, and single strains' stiffnesses move by up to 3%."]}}, "run_times": {"this_calculation": ["r²SCAN relaxation in a fixed cell for the elastic constants, 5 runs (2 atoms, 18×18×18 k-mesh): from 20 s (3 steps) to 1.9 min (4 steps) on 16 vCPUs, summing to 5.8 min.", "B3LYP relaxation in a fixed cell for the elastic constants, 4 runs (2 atoms, 675 k-points): from 1.9 min (1 step) to 8.9 min (3 steps) on 16 vCPUs, summing to 18 min.", "r²SCAN single point for the elastic constants, 8 runs (2 atoms): from 5 s (1,024 k-points) to 7 s (675 k-points) on 4 vCPUs, summing to 51 s.", "r²SCAN single point for the elastic constants, 4 runs (2 atoms, 18×18×18 k-mesh): 8 to 29 s each on 16 vCPUs, summing to 75 s.", "B3LYP single point for the elastic constants, 4 runs (2 atoms, 1,024 k-points): 4.7 to 7.7 min each on 16 vCPUs (AMD EPYC), summing to 24 min.", "Together these used 13 vCPU-hours."]}}